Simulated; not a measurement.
{"formula": "NbP", "space_group": "I4_1md", "property": "Seebeck coefficient against doping and temperature", "of": {"carriers": "holes"}, "method": {"name": "Boltzmann equation at a constant relaxation time, on HSE06's bands with spin–orbit coupling, as our own script fitted them to its levels and r²SCAN's", "program": "The DFT code and BoltzTraP2 26.3.1", "known_error": "In our tests on five undoped semimetals at 300 K, it had the wrong sign in two, and missed the measured coefficients by 8 to 79 μV/K, while it gave another, Fe₂VAl, a false gap of about 1 eV. Our only test on a doped crystal whose bands overlap by over 0.1 eV in r²SCAN was Cu₃SbSe₄, which is really a semiconductor, and there it missed measured coefficients by up to 370 μV/K."}, "notes": ["BoltzTraP2 interpolated the bands from 686 k-points that symmetry leaves distinct, and misses further points near the edges by about 3 meV.", "Each mass is that of one parabolic band with as many holes and the same conductivity or Seebeck coefficient. Those are of the holes alone, and count the undoped crystal's own among them.", "The values without an axis are for grains of all orientations side by side.", "While one sign of carrier conducts, the coefficient depends on how the relaxation time changes with energy, and not on its length. The second set of values has scattering in proportion to the density of states, which in doped crystals missed measurements by more, nearly always falling short, and sometimes had the wrong sign. Among undoped semimetals it had the measured sign in CoSi, NbP, NbAs and TaAs, but on r²SCAN's bands not in Fe₂VAl.", "Doping only moves the Fermi level in the static crystal's bands, which is crude at 10²¹ per cm³. Phonon drag and polarons are left out, and whether the crystal can be so doped or so heated isn't calculated."], "caution": "Some of these results are doubtful; see the notes after them.", "structure": {"cell": {"a": 3.34, "c": 11.448}, "sites": [["Nb", "4a", 0, 0, 0], ["P", "4a", 0, 0, 0.4171]], "relaxed_in": "r²SCAN", "starting_structure": "a calculated one from the Materials Project"}, "values": {"net_doping_per_cm3": [1e+18, 1e+19, 1e+20, 1e+21], "seebeck_coefficient_microvolt_per_K": {"300 K": [-18, -11, 52, 29], "600 K": [-10, -5, 36, 55], "900 K": [-9, -6, 16, 69]}, "seebeck_coefficient_with_scattering_by_density_of_states_microvolt_per_K": {"300 K": [18, 18, 9, -3], "600 K": [16, 16, 11, -4], "900 K": [14, 14, 11, -4]}, "seebeck_coefficient_by_axis_microvolt_per_K": {"a": {"300 K": [-19, -12, 49, 29], "600 K": [-10, -6, 34, 55], "900 K": [-7, -5, 17, 69]}, "c": {"300 K": [-12, 0, 70, 25], "600 K": [-7, -2, 46, 53], "900 K": [-16, -13, 13, 71]}}, "conductivity_over_relaxation_time_1e18_per_ohm_m_s": {"300 K": [24, 24, 29, 100], "600 K": [37, 36, 38, 99], "900 K": [52, 52, 52, 94]}, "conductivity_over_relaxation_time_by_axis_1e18_per_ohm_m_s": {"a": {"300 K": [32, 32, 38, 140], "600 K": [48, 48, 50, 130], "900 K": [67, 67, 68, 120]}, "c": {"300 K": [7.7, 7.7, 11, 44], "600 K": [14, 14, 15, 41], "900 K": [21, 21, 21, 39]}}, "undoped_seebeck_coefficient_microvolt_per_K": {"300 K": -19, "600 K": -10, "900 K": -9}, "undoped_seebeck_coefficient_with_scattering_by_density_of_states_microvolt_per_K": {"300 K": 18, "600 K": 16, "900 K": 14}, "undoped_seebeck_coefficient_by_axis_microvolt_per_K": {"a": {"300 K": -20, "600 K": -11, "900 K": -8}, "c": {"300 K": -13, "600 K": -8, "900 K": -16}}, "undoped_conductivity_over_relaxation_time_1e18_per_ohm_m_s": {"300 K": 24, "600 K": 37, "900 K": 52}, "undoped_conductivity_over_relaxation_time_by_axis_1e18_per_ohm_m_s": {"a": {"300 K": 32, "600 K": 48, "900 K": 67}, "c": {"300 K": 7.7, "600 K": 14, "900 K": 21}}, "undoped_carriers_of_each_sign_per_cm3": {"300 K": 3.9e+19, "600 K": 9.3e+19, "900 K": 1.9e+20}, "fermi_level_below_the_valence_band_top_eV": {"300 K": [0.14, 0.14, 0.2, 0.4], "600 K": [0.15, 0.15, 0.19, 0.38], "900 K": [0.16, 0.16, 0.18, 0.36]}, "conductivity_mass_in_electron_masses": {"300 K": [0.083, 0.085, 0.11, 0.27], "600 K": [0.13, 0.13, 0.14, 0.29], "900 K": [0.19, 0.19, 0.2, 0.31]}, "seebeck_mass_in_electron_masses": {"300 K": [0.43, 0.44, 0.59, 0.96], "600 K": [0.63, 0.63, 0.69, 0.95], "900 K": [0.78, 0.79, 0.81, 0.95]}, "highest_power_factor_over_relaxation_time_1e10_W_per_m_K2_s": {"300 K": 14, "600 K": 34, "900 K": 45}, "doping_at_that_power_factor_per_cm3": {"300 K": 3e+20, "600 K": 6e+20, "900 K": 1e+21}, "seebeck_coefficient_at_that_power_factor_microvolt_per_K": {"300 K": 53, "600 K": 69, "900 K": 69}, "overlap_of_these_bands_eV": 0.17}, "ground_state": {"method": "r²SCAN", "program": "dft", "energy_above_hull_meV_per_atom": 0, "magnetic_order": "none"}, "notes_on_the_results": {"notes": ["The bands are r²SCAN's, corrected by a fit to HSE06's own levels at 88 k-points. Near the edges the fit misses a point that is left out of it by about 11 meV, on average.", "The bands have an overlap of 0.17 eV, against an overlap of 0.18 eV in r²SCAN with spin–orbit coupling. A narrow gap or an overlap can change much with the method, and these results with it.", "Within 0.3 eV of their top, the valence bands have maxima at a point near k = (0.22, 0, 1) (4 valleys, with one spin), at a point near k = (0.21, 0, 0.99) (4 valleys, with one spin, 0.08 eV lower) and at a point near k = (0.4, 0, 0.58) (8 valleys, with one spin, 0.15 eV lower). Here k is in the reciprocal axes of the conventional cell. Valleys with a barrier of under 15 meV between them count as one. Where the coupling parts the spins, a valley that is named for a point may lie beside it.", "If the real crystal has a gap, even HSE06 may leave it too narrow or closed, since the structure was relaxed without one, which can move the bonds that set it.", "The undoped crystal's own electrons and holes change the coefficient by 10 μV/K or more up to 10²⁰ per cm³ at 300 K, up to 10²⁰ at 600 K and up to 10²¹ at 900 K, and the second set's often at heavier doping and lower temperature too. Those values, of which some even have their sign reversed, hang on the overlap, and on giving electrons and holes the same relaxation time.", "The undoped values hang on the overlap, and the coefficient above all on the assumption that electrons and holes have the same relaxation time. At 300, 600 and 900 K the two sets disagree even in its sign, so the bands alone don't settle it.", "The highest power factor is sought among the dopings of 10¹⁷ to 10²¹ per cm³ that give the coefficient the carriers' own sign, and leave the Fermi level within 0.5 eV of the overlap. At 900 K it is still rising at one of those limits. At 300, 600 and 900 K its coefficient is under 100 μV/K in size, so the carriers' own conduction of heat would leave a poor thermoelectric.", "The remaining notes are on the crystal's structure and ground state.", "The ground state's bands, in r²SCAN, touch or overlap only slightly, and that functional can close a real gap."]}, "run_times": {"this_property": ["r²SCAN+SOC single point with band energies, 4 runs (4 atoms, 800 k-points): from 12 s (bands at 65 k-points) to 15 s (bands at 259 k-points) on 16 vCPUs, summing to 54 s.", "r²SCAN+SOC single point with band energies, 3 runs (4 atoms, 800 k-points): from 20 s (bands at 19 k-points) to 21 s (bands at 31 k-points) on 4 vCPUs (Intel Xeon), summing to 62 s.", "Gaussian-process model of a hybrid's correction to the bands, 4 runs: 3 to 4 s each on 4 vCPUs (AMD EPYC), summing to 13 s.", "HSE06+SOC single point with band energies, 3 runs (4 atoms, 147 k-points, light settings): from 2.9 min (bands at 20 k-points) to 12 min (bands at 28 k-points) on 16 vCPUs (Intel Xeon), summing to 19 min.", "BoltzTraP2, band interpolation and Boltzmann transport (4 atoms, 8 bands, 686 irreducible k-points): 52 s on 4 vCPUs (AMD EPYC).", "BoltzTraP2, band interpolation and search for valleys (4 atoms, 8 bands, 686 irreducible k-points): 40 s on 4 vCPUs (AMD EPYC).", "Together these used 5.4 vCPU-hours."]}}